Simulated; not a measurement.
{"formula": "MgTiO3", "space_group": "R-3", "property": "Seebeck coefficient against doping and temperature", "of": {"carriers": "electrons"}, "method": {"name": "Boltzmann equation at a constant relaxation time, on r²SCAN's bands with spin–orbit coupling", "program": "The DFT code and BoltzTraP2 26.3.1", "known_error": "In our only tests with gaps over 1 eV in r²SCAN, on three oxides and TiCoSb, whose gaps reach 2.2 eV, it fell short of all 14 measured coefficients, typically by a third."}, "notes": ["BoltzTraP2 interpolated the bands from 338 k-points that symmetry leaves distinct, and misses further points near the edges by about 1 meV.", "Each mass is that of one parabolic band with as many electrons and the same conductivity or Seebeck coefficient.", "The values without an axis are for grains of all orientations side by side.", "While one sign of carrier conducts, the coefficient depends on how the relaxation time changes with energy, and not on its length. The second set of values has scattering in proportion to the density of states, which in doped crystals missed measurements by more, nearly always falling short, and sometimes had the wrong sign.", "Doping only moves the Fermi level in the static crystal's bands, which is crude at 10²¹ per cm³. Phonon drag and polarons are left out, and whether the crystal can be so doped or so heated isn't calculated.", "The remaining notes are on the crystal's structure and ground state.", "In a wide-gap oxide of Ti, V, Nb, Ta, Mo or W, the gap in r²SCAN is typically 0 to 15% below the measured edge of absorption, by our tests."], "caution": "Some of these results are doubtful; see the notes after them.", "structure": {"cell": {"a": 5.054, "c": 13.879}, "sites": [["Mg", "6c", 0, 0, 0.1454], ["Ti", "6c", 0, 0, 0.356], ["O", "18f", 0.0177, 0.3717, 0.92]], "relaxed_in": "r²SCAN", "starting_structure": "a measured one from the Crystallography Open Database"}, "values": {"net_doping_per_cm3": [1e+18, 1e+19, 1e+20, 1e+21], "seebeck_coefficient_microvolt_per_K": {"300 K": [-827, -629, -430, -232], "600 K": [-876, -678, -480, -281], "900 K": [-899, -701, -502, -303]}, "seebeck_coefficient_with_scattering_by_density_of_states_microvolt_per_K": {"300 K": [-816, -617, -420, -229], "600 K": [-880, -682, -484, -286], "900 K": [-906, -708, -509, -311]}, "seebeck_coefficient_by_axis_microvolt_per_K": {"a": {"300 K": [-828, -629, -431, -233], "600 K": [-875, -677, -479, -280], "900 K": [-899, -700, -502, -302]}, "c": {"300 K": [-824, -625, -427, -230], "600 K": [-883, -684, -486, -288], "900 K": [-904, -706, -507, -308]}}, "conductivity_over_relaxation_time_1e18_per_ohm_m_s": {"300 K": [0.0054, 0.054, 0.53, 5.1], "600 K": [0.0042, 0.042, 0.42, 4.1], "900 K": [0.0036, 0.036, 0.36, 3.5]}, "conductivity_over_relaxation_time_by_axis_1e18_per_ohm_m_s": {"a": {"300 K": [0.0069, 0.069, 0.69, 6.7], "600 K": [0.0055, 0.055, 0.55, 5.3], "900 K": [0.0046, 0.046, 0.46, 4.5]}, "c": {"300 K": [0.0022, 0.022, 0.22, 2.1], "600 K": [0.0018, 0.018, 0.18, 1.8], "900 K": [0.0016, 0.016, 0.16, 1.5]}}, "fermi_level_above_the_conduction_band_bottom_eV": {"300 K": [-0.2, -0.14, -0.08, -0.01], "600 K": [-0.44, -0.32, -0.2, -0.07], "900 K": [-0.69, -0.51, -0.33, -0.15]}, "conductivity_mass_in_electron_masses": {"300 K": [5.3, 5.3, 5.3, 5.5], "600 K": [6.6, 6.6, 6.7, 6.8], "900 K": [7.8, 7.8, 7.8, 8.0]}, "seebeck_mass_in_electron_masses": {"300 K": [13, 13, 13, 13], "600 K": [9.7, 9.7, 9.7, 9.4], "900 K": [7.7, 7.7, 7.7, 7.5]}, "highest_power_factor_over_relaxation_time_1e10_W_per_m_K2_s": {"300 K": 28, "600 K": 33, "900 K": 32}, "doping_at_that_power_factor_per_cm3": {"300 K": 1e+21, "600 K": 1e+21, "900 K": 1e+21}, "seebeck_coefficient_at_that_power_factor_microvolt_per_K": {"300 K": -232, "600 K": -281, "900 K": -303}, "gap_of_these_bands_eV": 4.05}, "ground_state": {"method": "r²SCAN", "program": "dft", "energy_above_hull_meV_per_atom": 0, "magnetic_order": "none"}, "notes_on_the_results": {"notes": ["The electrons are so heavy that they may hop rather than move in bands, which the calculation assumes.", "The bands have a gap of 4.06 eV, against a gap of 4.06 eV without spin–orbit coupling.", "Within 0.3 eV of their bottom, the conduction bands have minima at a point near k = (0.17, 0.35, 0.5) (6 valleys) and at a point near k = (0.56, −0.12, 0.43) (6 valleys, 0.08 eV higher). Here k is in the reciprocal axes of the conventional cell. Valleys with a barrier of under 15 meV between them count as one.", "The highest power factor is sought among the dopings of 10¹⁷ to 10²¹ per cm³ that give the coefficient the carriers' own sign, and leave the Fermi level within 0.5 eV of the gap. At 300, 600 and 900 K it is still rising at one of those limits."]}, "run_times": {"this_property": ["r²SCAN+SOC single point with band energies, 2 runs (10 atoms, 98 k-points): 13 s (bands at 74 k-points) and 39 s (bands at 300 k-points) on 16 vCPUs (AMD EPYC).", "BoltzTraP2, band interpolation and Boltzmann transport (10 atoms, 13 bands, 338 irreducible k-points): 12 s on 4 vCPUs (AMD EPYC).", "BoltzTraP2, band interpolation and search for valleys (10 atoms, 13 bands, 338 irreducible k-points): 3 s on 4 vCPUs (AMD EPYC).", "Together these used 15 vCPU-minutes."]}}